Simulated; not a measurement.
{"formula": "PbTiO3", "space_group": "P4mm", "property": "a dopant's or impurity's charge states, levels and formation energy", "of": {"defect": "interstitial Pd"}, "series": ["Guests between the atoms in PbTiO3 (P4mm)", "Pd between the atoms in different crystals"], "results": {"r²SCAN": {"method": {"name": "r²SCAN supercell at one k-point, searched from several starting structures in PBEsol, corrected for its size, and set against HSE06's band edges, with the energies of the states that are stable or nearly so from a larger supercell of 115 atoms", "program": "VASP 6.6.1 for the supercells and the alignment of the band edges, and our DFT code for the host's permittivities, gap in HSE06 and competing phases, with our own scripts for the search, the relaxations and the size correction", "known_error": "As it's run here, against 10 measured levels of interstitials (all in Si or Ge), this method was 0.08 eV off on average, or 7% of the gap (18% at worst), where guessing mid-gap is 27% off. Any that it didn't find in the gap (2) count as at its edge. That passed our mark. As it's run here, against 33 measured levels of 4d and 5d metals on a site (21 in Si or Ge), this method was 0.18 eV off on average, or 14% of the gap (35% at worst), and mostly too high, where guessing mid-gap is 26% off. Any that it didn't find in the gap (5) count as at its edge. That passed our mark. The tests of the method as it's run here weren't blind: the calculation, and our rules for which values count, were refined after results on those cases had been seen, though nothing was fitted to them. Formation energies were checked only for 8 interstitial 3d metals in Si, and were 0.43 eV (16%) from measured ones on average, and mostly too low.", "formation_energies": "They are VASP's, all lowered by 0.08 eV, which is our DFT code's difference from it on single points at a charge of +2, each with its own elements. That is because VASP's PAW files here are lighter."}, "values": {"host_band_gap_in_HSE06_eV": 3.06, "stable_charges": [2, 1, 0], "further_charges_may_be_stable": true, "transition_levels": [{"charges": "+2/+1", "above_valence_band_eV": 1.99, "below_conduction_band_eV": 1.06}, {"charges": "+1/0", "above_valence_band_eV": 2.02, "below_conduction_band_eV": 1.03}], "formation_energy_with_fermi_level_at_valence_band_top_eV": {"+2": -0.59, "+1": 1.4, "0": 3.42}, "formation_energy_with_fermi_level_in_mid_gap_eV": 2.46, "growth_for_these_energies": {"favours_the_defect": "most", "chemical_potentials_from_elements_at_0_K_eV": {"Pd": 0.0}, "in_equilibrium_with": ["elemental Pd"]}, "unpaired_electrons": {"+2": 0, "+1": 1, "0": 0}, "capture_of_a_carrier": {"charge_before": 1, "captures": "hole", "zero_phonon_line_eV": 1.99, "relaxation_energy_eV": 1.0, "mean_phonon_energy_meV": 60, "huang_rhys_factor": 16.7, "classical_barrier_to_nonradiative_capture_eV": 0.25, "emission_peak_if_radiative_eV": 1.0, "emission_width_at_300_K_eV": 0.63}}, "bader_charges": {"method": "Bader's partition of r²SCAN's density in our DFT code, on VASP's structures and spins, in units of e. They are usually much smaller than formal charges.", "by_the_cell's_charge": {"+4": {"guest": 0.93, "nearest_neighbours": [{"element": "O", "count": 4, "mean_charge": -1.1, "in_the_perfect_crystal": -1.22}]}, "+2": {"guest": 0.76, "nearest_neighbours": [{"element": "O", "count": 4, "mean_charge": -1.17, "in_the_perfect_crystal": -1.27}]}, "+1": {"guest": 0.47, "nearest_neighbours": [{"element": "O", "count": 4, "mean_charge": -1.21, "in_the_perfect_crystal": -1.27}]}, "0": {"guest": 0.13, "nearest_neighbours": [{"element": "O", "count": 3, "mean_charge": -1.15, "in_the_perfect_crystal": -1.21}]}}}, "second_code": {"method": "Our DFT code repeated the stable states in r²SCAN as single points on VASP's structures and spins, with its own PAW files and its own energies of the elements. It then searched each for a lower electronic state, with the spin free and the atoms held. The structures, the band edges, any change in a larger supercell and any hydrogen-like estimate are taken from the first calculation, so those aren't checked.", "levels_above_valence_band": {"(+2/+1)": {"VASP_eV": 1.99, "dft_eV": 2.0, "difference_as_percent_of_the_gap": 0.2}, "(+1/0)": {"VASP_eV": 2.02, "dft_eV": 2.08, "difference_as_percent_of_the_gap": 1.7}}, "formation_energy_from_the_elements_in_mid_gap": {"VASP_eV": 2.54, "dft_eV": 2.46, "difference_as_percent": -3.1}, "search_by_charge": {"+4": "It found no state more than 0.05 eV lower.", "+2": "It found no state more than 0.05 eV lower.", "+1": "It found no state more than 0.05 eV lower.", "0": "It found no state more than 0.05 eV lower."}}, "g0w0": {"method": "Our DFT code ran G₀W₀ from r²SCAN, without spin–orbit coupling, on the host's own cell, with a k-mesh of 4×4×3, and on the defect's closed shells, with the supercell's 60 sites and one k-point. A closed shell's quasiparticle gives the level with the atoms held, and our own code corrects that for the cell's size, taking its charge as a point. VASP's energy of the relaxation that follows is added where an electron leaves, and subtracted where one arrives. A level that takes several electrons at once is the mean of its steps. These levels weren't converged in the cell's size or checked against measurements, and a d or f level can depend strongly on the functional from which G₀W₀ starts.", "host's_gap_eV": 3.33, "levels": {"(+1/0)": {"r²SCAN's_level_as_percent_of_HSE06's_gap": 66, "G₀W₀'s_level_above_its_valence_band_eV": 2.22, "as_percent_of_its_gap": 67, "steps": [{"from_charge": 0, "to_charge": 1, "G₀W₀'s_level_with_the_atoms_held_eV": 1.22, "r²SCAN's_relaxation_energy_eV": 1.07, "change_in_a_larger_supercell_eV": -0.07}]}}}}, "HSE06": {"method": {"name": "HSE06 supercell at one k-point, with the atoms relaxed from where r²SCAN left them after a search in PBEsol, and corrected for its size, with r²SCAN's changes of energy in a larger supercell of 115 atoms", "program": "Our DFT code, after the semilocal runs in VASP 6.6.1, with our own scripts for the search, the relaxations and the size correction", "known_error": "As it's run here, against 9 measured levels of interstitials (all in Si or Ge), this method was 0.13 eV off on average, or 12% of the gap (28% at worst), where guessing mid-gap is 26% off. Any that it didn't find in the gap (2) count as at its edge. That missed our pass mark, since it lacked over a fifth of the levels. It gave no value for 1 more. As it's run here, against 33 measured levels of 4d and 5d metals on a site (21 in Si or Ge), this method was 0.12 eV off on average, or 10% of the gap (32% at worst), and mostly too high, where guessing mid-gap is 26% off. Any that it didn't find in the gap (6) count as at its edge. That passed our mark. The tests of the method as it's run here weren't blind: the calculation, and our rules for which values count, were refined after results on those cases had been seen, though nothing was fitted to them."}, "values": {"host_band_gap_eV": 3.12, "stable_charges": [2, 1, 0], "further_charges_may_be_stable": true, "transition_levels": [{"charges": "+2/+1", "above_valence_band_eV": 2.1, "below_conduction_band_eV": 1.02}, {"charges": "+1/0", "above_valence_band_eV": 2.27, "below_conduction_band_eV": 0.85}], "capture_of_a_carrier": {"charge_before": 1, "captures": "hole", "zero_phonon_line_eV": 2.1, "relaxation_energy_eV": 1.16, "mean_phonon_energy_meV": 62, "huang_rhys_factor": 18.7, "classical_barrier_to_nonradiative_capture_eV": 0.19, "emission_peak_if_radiative_eV": 0.94, "emission_width_at_300_K_eV": 0.69}}}, "DD-RSH-CAM": {"method": {"name": "DD-RSH-CAM supercell at one k-point, with the atoms relaxed from where r²SCAN left them after a search in PBEsol, and corrected for its size, with r²SCAN's changes of energy in a larger supercell of 115 atoms", "program": "Our DFT code, after the semilocal runs in VASP 6.6.1, with our own scripts for the search, the relaxations and the size correction", "known_error": "As it's run here, against 9 measured levels of interstitials (all in Si or Ge), this method was 0.23 eV off on average, or 20% of the gap (54% at worst), and mostly too high, where guessing mid-gap is 26% off. Any that it didn't find in the gap (2) count as at its edge. That missed our pass mark, since it lacked over a fifth of the levels. It gave no value for 1 more. As it's run here, against 31 measured levels of 4d and 5d metals on a site (21 in Si or Ge), this method was 0.17 eV off on average, or 13% of the gap (32% at worst), and mostly too high, where guessing mid-gap is 25% off. Any that it didn't find in the gap (6) count as at its edge. That passed our mark. It gave no value for 2 more. The tests of the method as it's run here weren't blind: the calculation, and our rules for which values count, were refined after results on those cases had been seen, though nothing was fitted to them."}, "values": {"host_band_gap_eV": 3.86, "stable_charges": null, "transition_levels": [{"charges": "+4/+3", "above_valence_band_eV": null, "below_conduction_band_eV": null}, {"charges": "+3/+2", "above_valence_band_eV": 0.25, "below_conduction_band_eV": 3.61}, {"charges": "+2/+1", "above_valence_band_eV": 2.29, "below_conduction_band_eV": 1.57}, {"charges": "+1/0", "above_valence_band_eV": 2.67, "below_conduction_band_eV": 1.19}], "capture_of_a_carrier": {"charge_before": 1, "captures": "hole", "zero_phonon_line_eV": 2.29, "relaxation_energy_eV": 1.25, "mean_phonon_energy_meV": 63, "huang_rhys_factor": 19.9, "classical_barrier_to_nonradiative_capture_eV": 0.22, "emission_peak_if_radiative_eV": 1.04, "emission_width_at_300_K_eV": 0.72}}}}, "agreement": "The functionals r²SCAN and HSE06 agree that this defect can turn positive (a donor level), and that it is stable at a charge of +2, +1 and 0. A level counts here however deep it is, and needn't dope the crystal. Further charges may be stable in each. The defect has no settled list of charges in DD-RSH-CAM. Of the levels that can be compared, (+2/+1) differs most: r²SCAN, HSE06 and DD-RSH-CAM put it 65%, 67% and 59% of the way up their gaps, and differ by 8% of the gap. Levels that aren't settled in DD-RSH-CAM are left out of this comparison, and may differ more. These results aren't independent: the hybrids start from r²SCAN's structures and spins, or from each other's, and try no other charge, and r²SCAN takes HSE06's band edges.", "formation_energy_from_the_elements_in_mid_gap": {"about": "The guest comes from its element at 0 K, and any atom that it replaces returns to its own, so no compound limits their chemical potentials. The Fermi level is in the middle of HSE06's gap, and each method has its own lowest charge there. The elements have r²SCAN's structures and magnetic orders in each method, but for weak moments and moves worth under 0.05 eV, and any change that r²SCAN found in a larger supercell is added in each. Unless it's noted otherwise, the r²SCAN and rev-vdW-DF2 values are VASP's, shifted by our DFT code's difference from it on single points in r²SCAN. The HSE06 value comes from the same code and supercells as its levels, with no dispersion forces. The rev-vdW-DF2 value comes from single points in VASP on r²SCAN's structures and spins, at each charge within 0.5 eV of the lowest in r²SCAN. HSE06's and rev-vdW-DF2's formation energies haven't been checked against measurements. HSE06's value rests on elemental Pd, and a hybrid is poorly suited to a metal with partly filled d bands.", "r²SCAN": {"program": "VASP, shifted towards our DFT code", "charge": 2, "energy_eV": 2.46}, "HSE06": {"program": "our DFT code", "charge": 2, "energy_eV": 2.17, "by_charge_with_fermi_level_at_valence_band_top_eV": {"+2": -0.94, "+1": 1.16, "0": 3.42}}, "rev-vdW-DF2": {"program": "VASP, shifted towards our DFT code", "charge": 2, "energy_eV": 2.56}, "agreement": {"on_the_sign": "they agree", "spread_eV": 0.39, "spread_as_percent_of_the_mean_size": 16}}, "explaining_quantities": {"about": "These are for the first supercell, and the charges that came out stable, except those whose energy is only an estimate. Each functional relaxes from the last one's structure, and stops once it's predicted to gain under 8 meV more (16 in r²SCAN, after its first step), so distances may be a few hundredths of an Å off its own minimum, or still the last one's. One k-point can split bonds that should be equal, by as much as 6% for a soft centre in a narrow gap, and so a splitting of that size doesn't show a real distortion. A guest's move off its site may be false too. Orbitals are Kohn–Sham ones at the supercell's one k-point, which misses the band edges, and count from that functional's own valence-band top with no correction for the cell's charge, so they aren't transition levels. The nearest atoms needn't all be bonded.", "host_band_edges_on_r²SCAN's_structure_with_the_mean_potentials_aligned": {"r²SCAN": {"valence_band_top_eV": 0.0, "conduction_band_bottom_eV": 2.14}, "HSE06": {"valence_band_top_eV": -0.37, "conduction_band_bottom_eV": 2.69}}, "host_static_permittivity_in_r²SCAN_principal_values": [16.8, 52.2, 52.2], "r²SCAN": {"moments_and_shares": "within VASP's atomic spheres", "by_charge": {"+4": {"is_settled": false, "nearest_atoms_Å": {"O": [2.0, 2.01, 2.03, 2.04]}, "largest_move_of_a_host_atom_Å": 0.54, "the_cell's_moment_μB": 0, "highest_filled_orbital": {"eV": -0.44, "percent_on_the_guest": 6}, "lowest_empty_orbital": {"eV": 0.51, "percent_on_the_guest": 23}}, "+2": {"nearest_atoms_Å": {"O": [1.99, 2.0, 2.0, 2.0]}, "largest_move_of_a_host_atom_Å": 0.97, "the_cell's_moment_μB": 0, "highest_filled_orbital": {"eV": -0.2, "percent_on_the_guest": 27}, "lowest_empty_orbital": {"eV": 2.14, "percent_on_the_guest": 2}}, "+1": {"nearest_atoms_Å": {"O": [2.12, 2.12, 2.12, 2.13]}, "largest_move_of_a_host_atom_Å": 0.88, "the_cell's_moment_μB": 1, "moment_on_the_guest_μB": 0.62, "highest_filled_orbital": {"eV": 1.23, "percent_on_the_guest": 53}, "lowest_empty_orbital": {"eV": 2.24, "percent_on_the_guest": 3}}, "0": {"nearest_atoms_Å": {"O": [2.08, 2.1, 2.52], "Pb": [2.59, 2.59]}, "largest_move_of_a_host_atom_Å": 0.66, "the_cell's_moment_μB": 0, "highest_filled_orbital": {"eV": 1.1, "percent_on_the_guest": 48}, "lowest_empty_orbital": {"eV": 2.15, "percent_on_the_guest": 0}}}}, "HSE06": {"moments_and_shares": "Hirshfeld's and Voronoi's, in our DFT code", "by_charge": {"+3": {"is_settled": false, "nearest_atoms_Å": {"O": [1.97, 1.97, 1.97, 1.97]}, "largest_move_of_a_host_atom_Å": 0.98, "the_cell's_moment_μB": 1, "moment_on_the_guest_μB": 0.27, "highest_filled_orbital": {"eV": -0.32, "percent_on_the_guest": 13}, "lowest_empty_orbital": {"eV": 0.53, "percent_on_the_guest": 24}}, "+2": {"nearest_atoms_Å": {"O": [1.98, 1.98, 1.98, 1.98]}, "largest_move_of_a_host_atom_Å": 1.04, "the_cell's_moment_μB": 0, "highest_filled_orbital": {"eV": -0.2, "percent_on_the_guest": 20}, "lowest_empty_orbital": {"eV": 3.16, "percent_on_the_guest": 1}}, "+1": {"nearest_atoms_Å": {"O": [2.11, 2.11, 2.12, 2.12]}, "largest_move_of_a_host_atom_Å": 0.92, "the_cell's_moment_μB": 1, "moment_on_the_guest_μB": 0.64, "highest_filled_orbital": {"eV": 0.97, "percent_on_the_guest": 43}, "lowest_empty_orbital": {"eV": 3.25, "percent_on_the_guest": 2}}, "0": {"nearest_atoms_Å": {"O": [2.09, 2.11, 2.51], "Pb": [2.56, 2.56]}, "largest_move_of_a_host_atom_Å": 0.64, "the_cell's_moment_μB": 0, "highest_filled_orbital": {"eV": 1.14, "percent_on_the_guest": 42}, "lowest_empty_orbital": {"eV": 3.12, "percent_on_the_guest": 0}}}}, "DD-RSH-CAM": {"moments_and_shares": "Hirshfeld's and Voronoi's, in our DFT code", "by_charge": {"+4": {"is_settled": false, "nearest_atoms_Å": {"O": [1.98, 1.99, 2.01, 2.01]}, "largest_move_of_a_host_atom_Å": 0.54, "the_cell's_moment_μB": 0, "highest_filled_orbital": {"eV": -0.35, "percent_on_the_guest": 6}, "lowest_empty_orbital": {"eV": 1.62, "percent_on_the_guest": 20}}, "+3": {"is_settled": false, "nearest_atoms_Å": {"O": [1.96, 1.96, 1.96, 1.96]}, "largest_move_of_a_host_atom_Å": 1.0, "the_cell's_moment_μB": 1, "moment_on_the_guest_μB": 0.3, "highest_filled_orbital": {"eV": -0.36, "percent_on_the_guest": 10}, "lowest_empty_orbital": {"eV": 1.05, "percent_on_the_guest": 24}}, "+2": {"is_settled": false, "nearest_atoms_Å": {"O": [1.97, 1.97, 1.98, 1.98]}, "largest_move_of_a_host_atom_Å": 1.07, "the_cell's_moment_μB": 0, "highest_filled_orbital": {"eV": -0.23, "percent_on_the_guest": 17}, "lowest_empty_orbital": {"eV": 3.89, "percent_on_the_guest": 1}}, "+1": {"is_settled": false, "nearest_atoms_Å": {"O": [2.11, 2.11, 2.11, 2.11]}, "largest_move_of_a_host_atom_Å": 0.94, "the_cell's_moment_μB": 1, "moment_on_the_guest_μB": 0.69, "highest_filled_orbital": {"eV": 0.6, "percent_on_the_guest": 38}, "lowest_empty_orbital": {"eV": 3.97, "percent_on_the_guest": 2}}, "0": {"is_settled": false, "nearest_atoms_Å": {"O": [2.12, 2.14, 2.56, 2.58], "Pb": [2.52, 2.55]}, "largest_move_of_a_host_atom_Å": 0.61, "the_cell's_moment_μB": 0, "highest_filled_orbital": {"eV": 1.15, "percent_on_the_guest": 42}, "lowest_empty_orbital": {"eV": 3.85, "percent_on_the_guest": 0}}}}}, "structure": {"host": {"relaxed_in": "r²SCAN", "relaxed_by": "our DFT code", "cell": {"a": 3.842, "c": 4.483}, "sites": [["Pb", "1a", 0, 0, 0], ["Ti", "1b", 0.5, 0.5, 0.4515], ["O", "1b", 0.5, 0.5, 0.8398], ["O", "2c", 0.5, 0, 0.3487]], "starting_structure": "a measured one from the Crystallography Open Database"}, "defect_in_r²SCAN": {"supercell_vectors_Å": [[7.685, -3.842, 4.483], [3.842, 7.685, -4.483], [-3.842, 7.685, 4.483]], "the_16_nearest_atoms_from_the_guest_by_charge_Å": {"+4, not settled": [["O", -0.01, -2.0, -0.08], ["O", 0.01, 2.01, -0.05], ["O", 0.02, 0.0, 2.03], ["O", 0.01, 0.01, -2.04], ["Pb", -2.44, -0.02, 0.84], ["Pb", 2.46, 0.05, 0.79], ["Ti", 0.02, 2.04, -1.91], ["Ti", 0.0, -2.04, -1.95], ["Ti", 0.01, -1.91, 2.69], ["Ti", 0.01, 1.9, 2.73], ["O", -1.93, 1.93, -2.21], ["O", 1.97, -1.86, 2.26], ["O", 1.92, -1.96, -2.22], ["O", -1.94, -1.93, -2.24], ["O", -1.96, 1.83, 2.3], ["O", 1.92, 1.96, -2.23]], "+2": [["O", 0.0, 1.99, -0.01], ["O", 2.0, 0.01, -0.02], ["O", 0.0, -2.0, -0.01], ["O", -2.0, 0.01, 0.0], ["Pb", 0.0, 0.04, -2.69], ["Ti", 1.99, -1.99, 0.36], ["Ti", -2.0, -1.98, 0.36], ["Ti", -2.0, 1.99, 0.37], ["Ti", 1.99, 2.0, 0.39], ["Pb", -0.02, -0.03, 2.94], ["O", 1.97, 1.96, 2.14], ["O", -2.0, -2.0, 2.11], ["O", -1.99, 1.99, 2.12], ["O", 2.0, -2.0, 2.11], ["O", -1.86, -1.86, -2.48], ["O", 1.88, -1.88, -2.47]], "+1": [["O", -0.01, -2.12, -0.07], ["O", 0.0, 2.12, -0.09], ["O", 2.12, 0.02, -0.1], ["O", -2.12, 0.02, -0.08], ["Pb", -0.01, 0.07, -2.69], ["Ti", 1.96, -1.95, 0.24], ["Ti", -1.98, -1.95, 0.25], ["Ti", -1.97, 1.98, 0.27], ["Ti", 1.97, 1.99, 0.27], ["Pb", -0.02, -0.01, 2.86], ["O", 2.0, -1.97, 2.0], ["O", 1.98, 1.98, 2.03], ["O", -2.01, -1.97, 2.01], ["O", -1.98, 1.99, 2.03], ["O", -1.84, -1.84, -2.54], ["O", 1.86, -1.86, -2.54]], "0": [["O", -0.02, -2.07, -0.2], ["O", 0.01, 2.09, -0.13], ["O", -0.04, 0.03, 2.52], ["Pb", -2.51, -0.01, 0.62], ["Pb", 2.55, 0.07, 0.45], ["O", -0.01, 0.06, -2.64], ["Ti", -0.01, 1.91, -1.92], ["Ti", -0.02, -1.84, -2.0], ["Ti", 0.0, -1.85, 2.69], ["Ti", -0.01, 1.9, 2.7], ["O", 1.93, -1.86, 2.17], ["O", 1.94, 1.93, 2.24], ["O", -1.97, -1.89, 2.26], ["O", -1.97, 1.93, 2.24], ["O", 1.91, -1.87, -2.35], ["O", -1.94, 1.93, -2.31]]}}}, "notes": {"on all the methods": ["Charges from +4 to 0 were calculated, in a supercell of 60 atoms whose images lie 9.7 Å apart. There, at one mean-value k-point, away from Γ, VASP relaxed 155 defect structures with PBEsol, and then, with r²SCAN, the best at each charge that the defect held. A relaxation stops, often at its first step in the second functional, once it is predicted to gain under 4 meV more in the first or 8 meV in the second (16 after its first step), and that gain is counted. One that runs out of steps may have up to 50 meV left. The size correction (after Kumagai and Oba) uses a static permittivity of 17 to 52 by axis. Of the structures in PBEsol, 120 began from random places, at charges of +4, +3, +2, +1 and 0. An earlier best structure at each such charge was also relaxed further in PBEsol, towards a tolerance of 0.2 meV. Where PBEsol left other forms near the best there, the lowest few were relaxed in r²SCAN too. Last, five in PBEsol began from the best structure of a nearby charge. That stage, with its finds carried to nearby charges, lowered the first supercell's own state by 0.35 eV at +1.", "Only its likeliest places and some random ones were calculated, so a lower one may have been missed.", "A guest that takes a host atom's site, and leaves that atom between the others, can count as this defect too, but the search often misses such forms. The values aren't compared with those of the two as separate defects, which may cost less.", "Only the nearest neighbours are listed, so longer bonds may be left out.", "Every value leaves out spin–orbit coupling, which in r²SCAN narrows the host's gap by 0.02 eV (1%).", "The host was relaxed with its symmetry kept. On a coarser k-mesh that both codes took, VASP's gap with the supercell's PAW files differs from our DFT code's in HSE06 by −0.065 eV (−2.1%), and in DD-RSH-CAM by −0.062 eV (−1.7%). The conduction-band bottom is set by our DFT code's gap, so depths below it from VASP's cells would change by as much against VASP's own.", "DD-RSH-CAM's share of exact exchange comes from the electronic permittivity in r²SCAN, and wasn't made self-consistent. Fitted to the screening in the random-phase approximation on r²SCAN's bands, its inverse range is 1.40 Å⁻¹.", "The search can still miss a lower structure. In 91 settled defects of a random sample, twelve further random starting structures at each charge that they held lowered the least energy at some Fermi level by over 0.1 eV in 11, in r²SCAN's first supercell. The median of those falls was 0.4 eV (17% of the gap), and the largest 1.9 eV. Counting unstable charges too, 27 of 424 states fell by over 0.1 eV. This record's search had one more round than was tested there, and how often that still misses a structure wasn't measured.", "At a charge of +1, the search's last stage replaced its earlier state, for a gain of under 0.5 eV. That earlier state could still be the lower in a larger supercell or a hybrid.", "To scale any error here, 0.1 eV is 3.3% of this crystal's gap in HSE06. The tests and other runs of ours that the methods' notes cite mostly used earlier builds of the programs."], "on r²SCAN": ["Aligned by the mean electrostatic potential, HSE06's valence-band top lies 0.37 eV below r²SCAN's, and its conduction-band bottom 0.55 eV above r²SCAN's, whose gap is 2.14 eV with the supercell's settings. Unless it is said below, a deep level stays put while those edges move, so its depth changes by that edge's shift.", "With r²SCAN, VASP also relaxed the states that are stable or nearly so in a larger supercell, of 115 atoms whose images lie 12.2 Å apart, and corrected them likewise. That changed their energies by −0.13 eV at +4, −0.16 eV at +3, −0.08 eV at +2, −0.03 eV at +1 and −0.10 eV at 0. The results include those changes, while the structures and the relaxation that follows a capture are the first cell's. Any other charge takes the change of the nearest one that was repeated. Counting from the valence-band top, the first cell alone gave (+4/+2) at 0.03 eV; (+2/+1) at 1.94 eV; (+1/0) at 2.09 eV. Not all of that is settled.", "At a charge of +2, it has 4 O at 2.00 Å, and one Pb atom has moved 1.0 Å away from it. At a charge of +1, with one unpaired electron and 57% of the atoms' spin on one Pd, it has 4 O at 2.12 Å, and one Pb atom has moved 0.9 Å away from it. At a charge of +4, it has 4 O at 2.00 to 2.04 Å. At a charge of 0, it has 3 O at 2.08 to 2.52 Å.", "At a charge of +1 the defect can capture a hole from the valence-band top, which frees 1.99 eV. The atoms then move, by 2.3 amu^½ Å in mass-weighted distance, and give 1.00 eV to phonons, so the emission peaks at 1.00 eV. Of that relaxation, 0.26 eV is the correction for the cell's size, mostly for the ions' polarisation beyond it. The motion and its forces are only those within the cell. By the forces that set off that motion, the phonons' mean energy is 60 meV, and so the Huang–Rhys factor is 17. That makes the band 0.57 eV wide at half its height in the cold, and 0.63 eV at 300 K. The two states' parabolas cross 0.25 eV up, which is the classical barrier to capture without light. Any error in HSE06's gap passes into these energies. Stiff modes rule the phonons' mean energy, so the Huang–Rhys factor is a lower bound. This isn't the light of a transition within Pd's own d or f shells, which wasn't calculated. In our tests of an earlier version of this method in GaN, emission peaks were 0.15 to 0.9 eV too low, or 4 to 26% of its gap.", "Where Pd has a partly filled d or f shell, its levels are less sure, since r²SCAN misplaces such a shell. No run was made at a negative charge, since the search stops where PBEsol shows no level of the defect's own for more electrons, so such a state isn't ruled out.", "At a charge of +4, but for the move of the valence-band top to HSE06's, holes are bound hardly more deeply than in the perfect crystal, if at all, and may lie on the host. So that charge isn't counted. Whether a charge more positive than +2 is stable isn't known, since that turns on an energy that this method can't give.", "These numbers aren't settled, and are only for information. With the Fermi level at the valence-band top, the formation energy came out at −0.70 eV at a charge of +4 and −0.41 eV at +3. Counted from the valence-band top, the runs put the level (+4/+2) at 0.05 eV.", "With the Fermi level less than 0.30 eV above the valence-band top its energy is below zero, so it would form until it had pushed the Fermi level back.", "The charge +1 is stable by only 0.02 eV, which is within this method's error, so it may not be stable at all. In such a compound of Pb and Ti, HSE06's gap may be too wide as well as too narrow, and the levels' depths err with it. The edges' error also passes into the formation energies of charged states, and of those with a shallow or localised carrier.", "The chemical potentials rest on energies at 0 K in r²SCAN, by our DFT code, of the elements, the host and any competing phases, each relaxed within its symmetry and searched for lower magnetic states in small cells. Those phases were picked from lists of known and predicted crystals by earlier calculations and learned potentials' estimates, so one may have been missed. Unmeasured cells that seem to be only the host with a little of the guest weren't counted."], "on HSE06": ["Our DFT code then relaxed the perfect cell and six of the defect's structures in HSE06, on the same lattice. The perfect cell's atoms moved by up to 0.04 Å, which gained 0.22 eV, and the defect's structures were given the same moves beforehand. The valence-band top and the gap of 3.12 eV are HSE06's by our DFT code for the crystal's own cell, whose atoms were relaxed likewise, but on a k-mesh and with its symmetry kept. That widened the gap by 0.06 eV.", "The study in r²SCAN has these doubts. At a charge of +4, but for the move of the valence-band top to HSE06's, holes are bound hardly more deeply than in the perfect crystal, if at all, and may lie on the host. So that charge isn't counted. Whether a charge more positive than +2 is stable isn't known, since that turns on an energy that this method can't give. The hybrid started only from its structures, so a level beside a charge of +4 isn't settled here either.", "A charge of +3 isn't counted, since its last carriers may belong to the host, and stay near the defect only in so small a cell. But it may be a real state of the defect.", "At each structure's end our DFT code searched for a lower electronic state, with the net spin free. The atoms were held in that search, so it can miss a state that is lower only once they have moved. For the states that count it found none more than 0.03 eV lower.", "With r²SCAN, VASP also relaxed the states that are stable or nearly so in a larger supercell, of 115 atoms whose images lie 12.2 Å apart, and corrected them likewise. That changed their energies by −0.13 eV at +4, −0.16 eV at +3, −0.08 eV at +2, −0.03 eV at +1 and −0.10 eV at 0. HSE06 wasn't run in that cell, and its energies at those charges are given the same changes. Any other charge takes the change of the nearest one that was repeated.", "As the Fermi level rises through the gap, the defect's charge seems to go from +3 to +2, then +1, then 0. (+3/+2) isn't settled, and came out 0.02 eV above the valence-band top and 3.10 eV below the conduction-band bottom. (+2/+1) lies 2.10 eV above the valence-band top and 1.02 eV below the conduction-band bottom. (+1/0) lies 2.27 eV above the valence-band top and 0.85 eV below the conduction-band bottom. No negative state was found to be stable in the gap.", "Counting from the valence-band top, the study from r²SCAN's energies, in HSE06's gap of 3.06 eV on r²SCAN's structure, has (+4/+2) at 0.05 eV; (+2/+1) at 1.99 eV; (+1/0) at 2.03 eV. Not all of that study's levels are settled.", "At a charge of +2, it has 4 O at 1.98 Å, and one Pb atom has moved 1.0 Å away from it. At a charge of +3, with one unpaired electron and 43% of the atoms' spin on one Pd and one Pb, it has 4 O at 1.97 Å, and one Pb atom has moved 1.0 Å away from it. At a charge of +1, with one unpaired electron and 59% of the atoms' spin on one Pd, it has 4 O at 2.11 Å, and one Pb atom has moved 0.9 Å away from it. At a charge of 0, it has 3 O at 2.09 to 2.51 Å.", "At a charge of +4 it can rearrange, but the best such structure that was found misses being stable by 0.24 eV where it comes nearest: it has 4 O at 1.98 to 2.01 Å.", "The defect's own relaxation in HSE06 gained 0.05 eV at +4, 0.05 eV at +3, 0.05 eV at +2, 0.03 eV at +1 and 0.04 eV at 0.", "At a charge of +1 the defect can capture a hole from the valence-band top, which frees 2.10 eV. The atoms then move, by 2.6 amu^½ Å in mass-weighted distance, and give 1.16 eV to phonons, so the emission peaks at 0.94 eV. Of that relaxation, 0.29 eV is the correction for the cell's size, mostly for the ions' polarisation beyond it. The motion and its forces are only those within the cell. By the forces that set off that motion, the phonons' mean energy is 62 meV, and so the Huang–Rhys factor is 19. That makes the band 0.63 eV wide at half its height in the cold, and 0.69 eV at 300 K. The two states' parabolas cross 0.19 eV up, which is the classical barrier to capture without light. Any error in HSE06's gap passes into these energies. Stiff modes rule the phonons' mean energy, so the Huang–Rhys factor is a lower bound. This isn't the light of a transition within Pd's own d or f shells, which wasn't calculated. This hybrid's light, as it's calculated here, wasn't checked against measurement.", "Where Pd has a partly filled d or f shell, its levels are less sure, since its starting structures and spins come from semilocal functionals, and a hybrid too can misplace such a shell. No run was made at a negative charge, since the search stops where PBEsol shows no level of the defect's own for more electrons, so such a state isn't ruled out. That near the valence-band top, and at so high a charge, (+3/+2) may not lie in the gap at all, given the error of the correction for the cell's size.", "The charge +1 is stable by only 0.08 eV, which is within this method's error, so it may not be stable at all. In such a compound of Pb and Ti, HSE06's gap may be too wide as well as too narrow, and the levels' depths err with it."], "on DD-RSH-CAM": ["Our DFT code then relaxed the perfect cell and six of the defect's structures in DD-RSH-CAM, on the same lattice. The perfect cell's atoms moved by up to 0.05 Å, which gained 0.43 eV, and the defect's structures were given the same moves beforehand. The valence-band top and the gap of 3.86 eV are DD-RSH-CAM's by our DFT code for the crystal's own cell, whose atoms were relaxed likewise, but on a k-mesh and with its symmetry kept. That widened the gap by 0.10 eV. DD-RSH-CAM's share of exact exchange falls from 100% at short range to 17% at long range, which is the inverse of the crystal's electronic permittivity, and is half way between at 0.3 Å. Where a band edge is made of d levels whose shell isn't full, DD-RSH-CAM's gap can be far too wide: by 1 to 3 eV in the monoxides from MnO to NiO (Liu et al., 2020, J. Phys.: Condens. Matter 32, 015502). In our tests it is 0.7 eV too wide in TiO₂, whose shell is empty, and in LiCoO₂, whose cobalt has no moment, it is 6.5 eV where HSE06 gives 4.2.", "The study in r²SCAN has these doubts. At a charge of +4, but for the move of the valence-band top to HSE06's, holes are bound hardly more deeply than in the perfect crystal, if at all, and may lie on the host. So that charge isn't counted. Whether a charge more positive than +2 is stable isn't known, since that turns on an energy that this method can't give. The hybrid started only from its structures, so a level beside a charge of +4 isn't settled here either.", "At each structure's end our DFT code searched for a lower electronic state, with the net spin free. The atoms were held in that search, so it can miss a state that is lower only once they have moved. For the states that count it found none more than 0.03 eV lower.", "With r²SCAN, VASP also relaxed the states that are stable or nearly so in a larger supercell, of 115 atoms whose images lie 12.2 Å apart, and corrected them likewise. That changed their energies by −0.13 eV at +4, −0.16 eV at +3, −0.08 eV at +2, −0.03 eV at +1 and −0.10 eV at 0. DD-RSH-CAM wasn't run in that cell, and its energies at those charges are given the same changes. Any other charge takes the change of the nearest one that was repeated.", "As the Fermi level rises through the gap, the defect's charge seems to go from +4 to +3, then +2, then +1, then 0. (+4/+3) isn't settled, and came out 0.04 eV above the valence-band top and 3.82 eV below the conduction-band bottom. (+3/+2) lies 0.25 eV above the valence-band top and 3.61 eV below the conduction-band bottom. (+2/+1) lies 2.29 eV above the valence-band top and 1.57 eV below the conduction-band bottom. (+1/0) lies 2.67 eV above the valence-band top and 1.19 eV below the conduction-band bottom. No negative state was found to be stable in the gap.", "Counting from the valence-band top, the study from r²SCAN's energies, in HSE06's gap of 3.1 eV, has (+4/+2) at 0.05 eV; (+2/+1) at 1.99 eV; (+1/0) at 2.03 eV. That puts (+4/+2) 3.00 eV, (+2/+1) 1.06 eV and (+1/0) 1.03 eV below HSE06's conduction-band bottom. Not all of that study's levels are settled.", "At a charge of +2, it has 4 O at 1.97 Å, and one Pb atom has moved 1.1 Å away from it. At a charge of +3, with one unpaired electron and 45% of the atoms' spin on one Pd and one Pb, it has 4 O at 1.96 Å, and one Pb atom has moved 1.0 Å away from it. At a charge of +1, with one unpaired electron and 60% of the atoms' spin on one Pd, it has 4 O at 2.11 Å, and one Pb atom has moved 0.9 Å away from it. At a charge of +4, it has 4 O at 1.98 to 2.01 Å. At a charge of 0, it has 4 O at 2.12 to 2.58 Å and 2 Pb at 2.52 to 2.55 Å.", "The defect's own relaxation in DD-RSH-CAM gained 0.10 eV at +4, 0.09 eV at +3, 0.09 eV at +2, 0.05 eV at +1 and 0.09 eV at 0.", "At a charge of +1 the defect can capture a hole from the valence-band top, which frees 2.29 eV. The atoms then move, by 2.7 amu^½ Å in mass-weighted distance, and give 1.25 eV to phonons, so the emission peaks at 1.04 eV. Of that relaxation, 0.30 eV is the correction for the cell's size, mostly for the ions' polarisation beyond it. The motion and its forces are only those within the cell. By the forces that set off that motion, the phonons' mean energy is 63 meV, and so the Huang–Rhys factor is 20. That makes the band 0.66 eV wide at half its height in the cold, and 0.72 eV at 300 K. The two states' parabolas cross 0.22 eV up, which is the classical barrier to capture without light. Any error in DD-RSH-CAM's gap passes into these energies. Stiff modes rule the phonons' mean energy, so the Huang–Rhys factor is a lower bound. This isn't the light of a transition within Pd's own d or f shells, which wasn't calculated. This hybrid's light, as it's calculated here, wasn't checked against measurement.", "Where Pd has a partly filled d or f shell, its levels are less sure, since its starting structures and spins come from semilocal functionals, and a hybrid too can misplace such a shell. No run was made at a negative charge, since the search stops where PBEsol shows no level of the defect's own for more electrons, so such a state isn't ruled out. That near the valence-band top, and at so high a charge, (+4/+3) and (+3/+2) may not lie in the gap at all, given the error of the correction for the cell's size."]}, "run_times": ["HSE06 single point, with a search for lower states, in our DFT code, 2 runs (60 to 61 atoms): 182 to 396 s each on 8 vCPUs (AMD EPYC).", "HSE06 relaxation, with a search for lower states, in our DFT code, 8 runs (60 to 61 atoms): 192 to 2,182 s each on 8 vCPUs (AMD EPYC, Intel Xeon).", "HSE06 band edges of the host in our DFT code (5 atoms): 8 s on 16 vCPUs (AMD EPYC).", "HSE06 relaxation of the host's own cell in our DFT code (5 atoms): 46 s on 8 vCPUs (Intel Xeon).", "HSE06 band edges of the host in our DFT code (5 atoms): 23 s on 8 vCPUs (Intel Xeon).", "DD-RSH-CAM single point, with a search for lower states, in our DFT code, 2 runs (60 to 61 atoms): 211 to 433 s each on 8 vCPUs (AMD EPYC).", "DD-RSH-CAM relaxation, with a search for lower states, in our DFT code, 8 runs (60 to 61 atoms): 430 to 2,080 s each on 8 vCPUs (AMD EPYC, Intel Xeon).", "DD-RSH-CAM band edges of the host in our DFT code (5 atoms): 13 s on 16 vCPUs (AMD EPYC).", "DD-RSH-CAM relaxation of the host's own cell in our DFT code (5 atoms): 74 s on 8 vCPUs (Intel Xeon).", "DD-RSH-CAM band edges of the host in our DFT code (5 atoms): 29 s on 8 vCPUs (AMD EPYC).", "HSE06 single point of a reference in our DFT code (1 atoms): 21 s on 8 vCPUs (AMD EPYC).", "r²SCAN single point, with a search for lower states, in our DFT code, 5 runs (60 to 61 atoms): 57 to 154 s each on 8 vCPUs (Intel Xeon).", "r²SCAN single point of a reference in our DFT code (1 atoms): 3 s on 8 vCPUs (AMD EPYC).", "G₀W₀ of the host in our DFT code (5 atoms): 7 s on 16 vCPUs (AMD EPYC).", "G₀W₀ of a doped supercell in our DFT code (61 atoms): 51 s on 16 vCPUs (AMD EPYC)."]}